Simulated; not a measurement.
{"material": "amorphous Ho₀.₅Sr₀.₅O₁.₀₇N₀.₁₂ on GaN", "family": "amorphous insulators on GaN and silicon carbide", "design": {"channel": "GaN", "host": "Sr", "guest": "Ho", "share": 0.5, "nitrogen": 0.1}, "what": "one cell of amorphous Ho₀.₅Sr₀.₅O₁.₀₇N₀.₁₂", "formula": "Ho23Sr23N5O50", "method": "Quenched from the melt with the learned potential PET-MAD, which also gave the vibrations, and relaxed with its cell in r²SCAN (our DFT code). The gap with vibrations is from one snapshot, so its difference from the gap at rest is noisy. A gap is at Γ. It passes over one filled level for every 20 anions, and up to as many empty ones that are spread over fewer than ten atoms. The optical permittivity is from r²SCAN in VASP.", "check_against_measurements": {"summary": "Barriers for holes were compared with 18 photoemission values from three groups, mostly of simple oxides on GaN. A change of insulator within one group's values was 0.63 eV off, against 1.03 eV for predicting no change, but among the metal oxides alone it was hardly better than predicting no change. Barriers for electrons failed the same check (1.6 eV off, no better than no change), and oxynitrides, the interface's own dipole and the other properties are unchecked.", "properties": {"barrier for holes": {"bar": "missed, with an error in a change of 0.63 eV, where 0.5 was allowed and predicting no change gives 1.03", "least_change_taken_as_resolved": "0.65 eV"}}, "failed": {"barrier for electrons": "an error in a change of 1.63 eV, against a bar of 0.50 and 1.60 for predicting no change"}}, "known_limit": "Against 12 measured cases on GaN and SiC, ten of this method's conduction edges were within about 0.8 eV, as often high as low. MgO's was about 3 eV too low, and that of an oxide of Al and Ti 1.5 eV too high. So a change in the barrier for electrons between insulators was no better than predicting none. Where our DFT code holds a lanthanide's 4f shell in the core, it uses pslibrary's PAW files with an added f projector. That projector was set by agreement with VASP, so a repeat in VASP isn't wholly independent.", "caveats": ["The learned potential treated Ho as Y. DFT has Ho with its 4f shell in the core, so the edges leave out any 4f levels.", "By our own rule, a cell is partly crystallised if its cations' strongest Bragg peak is over half a perfect crystal's. Glassy ones have 0.15 to 0.4 of it, and some lie between.", "The hybrid's gaps of these glasses can miss those of real films by about 2 eV either way. Silica's is 9.9 eV against a measured 8.9 (Afanas'ev and Stesmans, 2000), and MgO's barriers on GaN are 2.3 eV for holes and 0.1 for electrons, against a measured 1.2 and 2.8 (Supardan and colleagues, 2019)."], "quench_ps": 13.8, "partly_crystallised": false, "density_g_cm3": 6.163, "optical_permittivity_zz": 3.698, "gap_ev": {"r2scan": 1.917, "hse06": 2.661, "dielectric_dependent_pbe0": 3.519, "dielectric_dependent_pbe0_with_vibrations": 3.464}, "cations": {"Ho": {"anions_around": 5.478, "median_bond_angstrom": 2.246}, "Sr": {"anions_around": 5.739, "median_bond_angstrom": 2.544}}, "largest_force_left_ev_angstrom": 0.059, "structure_from_learned_potential": {"lattice_angstrom": [[12.28, 0.0, 0.0], [0.0, 12.28, 0.0], [0.0, 0.0, 12.28]], "sites_fractional": [["O", 0.8586, 0.3606, 0.034], ["Ho", 0.6829, 0.1971, 0.3631], ["Ho", 0.1217, 0.1527, 0.1919], ["Sr", 0.4524, 0.5173, 0.0342], ["Ho", 0.9031, 0.8218, 0.542], ["O", 0.9692, 0.4083, 0.5375], ["O", 0.4714, 0.8564, 0.4896], ["Ho", 0.4675, 0.3151, 0.8341], ["O", 0.383, 0.7205, 0.0345], ["O", 0.8979, 0.6229, 0.1937], ["Ho", 0.3242, 0.2333, 0.5693], ["O", 0.8681, 0.6309, 0.9436], ["O", 0.6354, 0.0432, 0.4845], ["O", 0.5226, 0.8914, 0.2481], ["Sr", 0.2273, 0.8106, 0.1223], ["Ho", 0.4527, 0.7442, 0.3491], ["O", 0.9177, 0.8433, 0.3731], ["O", 0.8409, 0.4224, 0.7956], ["Ho", 0.0482, 0.9734, 0.9937], ["O", 0.1069, 0.2849, 0.8488], ["N", 0.4515, 0.3801, 0.194], ["Ho", 0.6769, 0.0019, 0.1474], ["N", 0.9773, 0.0915, 0.1078], ["Sr", 0.5762, 0.4761, 0.3299], ["O", 0.1544, 0.2239, 0.612], ["O", 0.6081, 0.6435, 0.9779], ["Sr", 0.921, 0.4662, 0.3213], ["O", 0.7138, 0.3241, 0.2361], ["O", 0.7535, 0.5454, 0.3934], ["O", 0.0081, 0.2901, 0.2475], ["Sr", 0.9907, 0.4395, 0.9118], ["Sr", 0.4439, 0.5706, 0.6407], ["Sr", 0.0693, 0.7297, 0.3333], ["O", 0.5465, 0.1289, 0.2441], ["Sr", 0.7638, 0.2686, 0.8871], ["O", 0.2072, 0.0136, 0.0572], ["O", 0.8896, 0.6531, 0.6242], ["Sr", 0.9768, 0.7087, 0.8014], ["O", 0.3812, 0.976, 0.8839], ["Ho", 0.928, 0.7433, 0.074], ["Sr", 0.7566, 0.5176, 0.0795], ["O", 0.8676, 0.1876, 0.7165], ["O", 0.5713, 0.6569, 0.236], ["O", 0.6118, 0.6956, 0.6826], ["Sr", 0.215, 0.4018, 0.7287], ["Ho", 0.2316, 0.8859, 0.8516], ["N", 0.1115, 0.0192, 0.8239], ["Sr", 0.0693, 0.2632, 0.4389], ["Ho", 0.5735, 0.276, 0.102], ["Ho", 0.7278, 0.0909, 0.6412], ["O", 0.6977, 0.1454, 0.0409], ["Ho", 0.5834, 0.3157, 0.5927], ["Sr", 0.4028, 0.0277, 0.0981], ["O", 0.265, 0.3074, 0.4128], ["Ho", 0.735, 0.605, 0.554], ["O", 0.3611, 0.461, 0.8625], ["O", 0.804, 0.9342, 0.6325], ["Sr", 0.2721, 0.5001, 0.3942], ["Sr", 0.2256, 0.9826, 0.3875], ["O", 0.0772, 0.757, 0.5399], ["N", 0.3272, 0.7725, 0.7444], ["O", 0.3643, 0.1863, 0.745], ["O", 0.4445, 0.5963, 0.4447], ["Sr", 0.3989, 0.9971, 0.6794], ["Ho", 0.4977, 0.0089, 0.39], ["O", 0.2993, 0.1028, 0.2523], ["O", 0.3633, 0.0758, 0.4958], ["Ho", 0.629, 0.8542, 0.591], ["O", 0.5231, 0.2794, 0.4295], ["Ho", 0.8412, 0.3532, 0.6384], ["Ho", 0.055, 0.5686, 0.5741], ["Sr", 0.2694, 0.7448, 0.5582], ["Ho", 0.396, 0.2499, 0.3022], ["Ho", 0.8622, 0.2301, 0.1509], ["Ho", 0.9309, 0.9736, 0.2528], ["O", 0.7411, 0.243, 0.5289], ["O", 0.2749, 0.7854, 0.3279], ["O", 0.0834, 0.5502, 0.3944], ["Sr", 0.2474, 0.6312, 0.8698], ["Ho", 0.5482, 0.761, 0.0938], ["O", 0.5871, 0.9683, 0.7216], ["O", 0.7886, 0.0894, 0.2663], ["Sr", 0.5652, 0.0669, 0.8884], ["O", 0.0409, 0.851, 0.1691], ["N", 0.1009, 0.7853, 0.9507], ["O", 0.5996, 0.3859, 0.9546], ["O", 0.6168, 0.2206, 0.7443], ["Ho", 0.0465, 0.1622, 0.7409], ["Sr", 0.7596, 0.729, 0.2998], ["O", 0.0896, 0.5531, 0.7703], ["O", 0.735, 0.767, 0.4857], ["O", 0.7996, 0.8648, 0.1454], ["Sr", 0.5051, 0.7993, 0.8446], ["O", 0.5744, 0.9219, 0.0204], ["O", 0.673, 0.4572, 0.6343], ["Sr", 0.7081, 0.5663, 0.8235], ["Sr", 0.2584, 0.1529, 0.9065], ["O", 0.425, 0.3725, 0.6476], ["O", 0.239, 0.55, 0.5838], ["O", 0.0676, 0.0707, 0.337], ["O", 0.448, 0.202, 0.9829]]}, "structure_after_r2scan": {"lattice_angstrom": [[11.961, 0.189, -0.14], [0.189, 12.267, -0.243], [-0.14, -0.243, 12.274]], "sites_fractional": [["O", 0.8689, 0.3655, 0.0489], ["Ho", 0.6835, 0.1816, 0.3677], ["Ho", 0.1253, 0.1363, 0.2004], ["Sr", 0.4529, 0.5167, 0.0448], ["Ho", 0.8807, 0.8048, 0.5377], ["O", 0.006, 0.3858, 0.6014], ["O", 0.4461, 0.8606, 0.4801], ["Ho", 0.4695, 0.3206, 0.8355], ["O", 0.369, 0.7551, 0.0171], ["O", 0.91, 0.6233, 0.177], ["Ho", 0.3253, 0.2435, 0.5733], ["O", 0.8773, 0.6478, 0.9288], ["O", 0.6295, 0.0369, 0.4735], ["O", 0.4685, 0.8697, 0.2395], ["Sr", 0.2413, 0.83, 0.1557], ["Ho", 0.4544, 0.7262, 0.3511], ["O", 0.9106, 0.8335, 0.3741], ["O", 0.8305, 0.4264, 0.8103], ["Ho", 0.0525, 0.9835, 0.9799], ["O", 0.1046, 0.2892, 0.8378], ["N", 0.4393, 0.369, 0.1958], ["Ho", 0.6984, 0.0074, 0.1371], ["N", 0.9763, 0.0781, 0.1132], ["Sr", 0.5867, 0.4611, 0.3168], ["O", 0.1602, 0.1691, 0.5812], ["O", 0.5998, 0.6548, 0.958], ["Sr", 0.9134, 0.4594, 0.2745], ["O", 0.7142, 0.3073, 0.2419], ["O", 0.7616, 0.5469, 0.3725], ["O", 0.017, 0.2801, 0.2438], ["Sr", 0.9941, 0.4514, 0.9133], ["Sr", 0.4422, 0.5769, 0.648], ["Sr", 0.0591, 0.7032, 0.3354], ["O", 0.5514, 0.1144, 0.2388], ["Sr", 0.7702, 0.2707, 0.8939], ["O", 0.2101, 0.0216, 0.0605], ["O", 0.8625, 0.6409, 0.6188], ["Sr", 0.9888, 0.7334, 0.791], ["O", 0.3925, 0.9896, 0.8869], ["Ho", 0.9435, 0.7509, 0.0684], ["Sr", 0.7518, 0.5313, 0.0401], ["O", 0.8695, 0.1839, 0.7224], ["O", 0.5593, 0.644, 0.2125], ["O", 0.6027, 0.7118, 0.671], ["Sr", 0.2115, 0.4103, 0.7316], ["Ho", 0.2491, 0.8886, 0.8747], ["N", 0.1287, 0.025, 0.8194], ["Sr", 0.0654, 0.2833, 0.4378], ["Ho", 0.573, 0.2726, 0.1045], ["Ho", 0.7234, 0.0907, 0.6375], ["O", 0.711, 0.1462, 0.0382], ["Ho", 0.588, 0.3227, 0.5905], ["Sr", 0.4108, 0.0282, 0.0989], ["O", 0.2654, 0.3106, 0.4179], ["Ho", 0.6985, 0.6044, 0.5254], ["O", 0.3557, 0.464, 0.8732], ["O", 0.7951, 0.9284, 0.6306], ["Sr", 0.2677, 0.5033, 0.3912], ["Sr", 0.2081, 0.0194, 0.4496], ["O", 0.058, 0.744, 0.5543], ["N", 0.3243, 0.7762, 0.7508], ["O", 0.3468, 0.2088, 0.7516], ["O", 0.504, 0.5912, 0.4595], ["Sr", 0.3798, 0.0143, 0.6907], ["Ho", 0.4773, 0.0027, 0.376], ["O", 0.3111, 0.0817, 0.2804], ["O", 0.3861, 0.0966, 0.5066], ["Ho", 0.6112, 0.8643, 0.5786], ["O", 0.5305, 0.2879, 0.4245], ["Ho", 0.845, 0.3504, 0.6526], ["Ho", 0.0442, 0.5611, 0.5807], ["Sr", 0.2547, 0.7494, 0.5662], ["Ho", 0.3966, 0.2463, 0.3102], ["Ho", 0.8652, 0.2232, 0.153], ["Ho", 0.9397, 0.9624, 0.2605], ["O", 0.7477, 0.2375, 0.5322], ["O", 0.2767, 0.7065, 0.3358], ["O", 0.0627, 0.5155, 0.4043], ["Sr", 0.2499, 0.6427, 0.8809], ["Ho", 0.5338, 0.7672, 0.0871], ["O", 0.5801, 0.9822, 0.712], ["O", 0.7981, 0.0842, 0.2694], ["Sr", 0.5757, 0.0678, 0.8882], ["O", 0.0547, 0.8324, 0.1942], ["N", 0.095, 0.8014, 0.956], ["O", 0.5987, 0.3873, 0.9744], ["O", 0.6176, 0.2288, 0.7429], ["Ho", 0.0554, 0.1604, 0.7278], ["Sr", 0.7596, 0.7249, 0.2827], ["O", 0.0902, 0.565, 0.7738], ["O", 0.7096, 0.7675, 0.4657], ["O", 0.8118, 0.8639, 0.1414], ["Sr", 0.5142, 0.8052, 0.8355], ["O", 0.5812, 0.9243, 0.0261], ["O", 0.6827, 0.4608, 0.6264], ["Sr", 0.7332, 0.5994, 0.7895], ["Sr", 0.2578, 0.1694, 0.9172], ["O", 0.4301, 0.3797, 0.6549], ["O", 0.2388, 0.5557, 0.5803], ["O", 0.0644, 0.0687, 0.3418], ["O", 0.4575, 0.2051, 0.9767]]}, "run_times": ["r²SCAN and HSE06 on the channel's crystal in our DFT code (4 atoms): 11 s on 16 vCPUs (Intel Xeon).", "melt, quench and vibrations of the glass with PET-MAD, 6 runs (101 atoms): 872 to 2,084 s each on 4 vCPUs (AMD EPYC, Intel Xeon).", "r²SCAN relaxation of the glass in our DFT code, 6 runs (101 atoms): 338 to 835 s each on 16 vCPUs (AMD EPYC, Intel Xeon).", "levels of the glass in our DFT code, once with HSE06 and twice with dielectric-dependent PBE0, 6 runs (101 atoms): 311 to 2,455 s each on 16 vCPUs (AMD EPYC, Intel Xeon).", "melt and quench of the insulator on the channel with PET-MAD, 10 runs (282 atoms): 1,030 to 6,044 s each on 16 vCPUs (AMD EPYC, Intel Xeon).", "r²SCAN relaxation of the stack in our DFT code, 10 runs (372 atoms): 423 to 3,792 s each on 16 vCPUs (AMD EPYC, Intel Xeon)."]}